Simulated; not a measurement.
{"formula": "La4AgSiN", "space_group": "Cmcm", "property": "optical response and colour of a metal", "method": {"name": "r²SCAN", "program": "dft", "known_error": "In our tests on 21 metals, its reflectance near 633 nm missed the measured one by 4 percentage points in the median, but by 19 to 28 in copper, TiN and AuAl₂, and in an earlier test by 38 in VN."}, "notes": ["The spectrum is that of independent particles, without local fields or spin–orbit coupling. The free electrons' damping isn't calculated, but taken as 0.1 eV. The transitions between bands are smeared by 0.1 eV, and their lifetimes, which would smooth peaks and dips, are left out.", "A reflectance is a flat surface's at normal incidence, and the colour is that of its mirror reflection in daylight. They and ε are means over polarisations. The film is free-standing and has that mean ε, and the sunlight is AM1.5G. The sphere is far smaller than the wavelength, and a value for a range is a mean over photon energy.", "r²SCAN misplaces the f levels of La, so the transitions from or to them are unreliable."], "caution": "Some of these results are doubtful; see the notes after them.", "structure": {"cell": {"a": 7.172, "b": 15.147, "c": 7.163}, "sites": [["La", "4c", 0, 0.0747, 0.25], ["La", "4c", 0, 0.4253, 0.25], ["La", "8d", 0.25, 0.25, 0], ["Ag", "4c", 0, 0.6162, 0.25], ["Si", "4c", 0, 0.8738, 0.25], ["N", "4c", 0, 0.2453, 0.25]], "relaxed_in": "r²SCAN", "starting_structure": "a calculated one from the Alexandria database"}, "values": {"unscreened_plasma_energy_of_free_electrons_eV": null, "polarisation_of_plasmon_and_onset": "none, as they are those of the mean ε", "lowest_plasmon_eV": null, "interband_onset_eV": null, "reflectance_percent": {"450 nm": 43, "550 nm": 45, "633 nm": 49, "650 nm": 51}, "permittivity_at_633_nm": {"ε1": -0.24, "ε2": 15}, "interband_ε2": {"0.5 eV": 49, "0.75 eV": 33, "1 eV": 26, "1.25 eV": 24, "1.5 eV": 22, "2 eV": 14, "3 eV": 10, "5 eV": 5.8}, "plasmonic_quality_−ε1/ε2_at_633_nm": 0.02, "colour_CIELAB": {"L*": 73, "a*": 2, "b*": 2, "C*": 2}, "sunlight_absorbed_by_an_opaque_piece_percent": 50, "daylight_through_a_10_nm_film_percent": 33, "width_of_hyperbolic_range_eV": 0.0, "absorption_of_a_small_sphere_in_water_um2_per_um3": {"400 to 700 nm": 20, "700 to 1350 nm": 5.6}, "mean_interband_ε2_from_800_to_2500_nm": 29}, "ground_state": {"method": "r²SCAN", "program": "dft", "energy_above_hull_meV_per_atom": 54, "magnetic_order": "none"}, "notes_on_the_results": {"notes": ["In this method it is a semimetal, whose few free carriers depend on how the Fermi level is smeared. Their plasma energy comes out about 0.6 eV (0.5 along a, 0.7 along b and 0.5 along c), which is too rough to count as a value, and the plasmon gets none either.", "Up to 8 eV, the mean ε₂ of the transitions between bands has a local peak of 48 at 0.5 eV. It is already over 1 at 0.3 eV, the lowest energy that is looked at, so no onset is given.", "At 633 nm, by axis, ε is −2.0 + 14i along a, 3.5 + 15i along b and −2.2 + 15i along c. Depending on the polarisation, it reflects 51% along a, 45% along b and 52% along c, a contrast of 7 points.", "The absorption of a small sphere of it in water has no strong, clear peak between 0.5 and 5 eV, but rises to 69 μm² per μm³ by 5 eV. The sphere's plasmon needs ε₁ near −3.5 and a small ε₂.", "From 3.06 eV to 3.66 eV, ε₁ is negative for one polarisation and positive for another, and that is the widest of several such stretches. But to count as hyperbolic it has to be larger in size than ε₂ in both, and no such range is 0.05 eV wide. Within that stretch it comes nearest at 3.20 eV, where ε is 0.67 + 8.1i along a, −3.4 + 11i along b and −0.02 + 8.1i along c.", "The remaining notes are on the crystal's structure and ground state.", "The ground state's bands, in r²SCAN, touch or overlap only slightly, and that functional can close a real gap."]}, "run_times": {"this_property": ["r²SCAN single point with independent-particle optics (14 atoms, 144 k-points, 36-point k-mesh for the optics, 274 bands, k·p interpolation between the k-points): 4.0 min on 4 vCPUs (AMD EPYC)."]}}